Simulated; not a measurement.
{"formula": "Si2Se3S", "space_group": "Cm", "property": "point defect", "of": {"defect": "N on Se's site", "site": ["Se", "2a", 0.3727, 0, 0.0863]}, "method": {"name": "HSE06 supercell at one k-point, with the atoms held where r²SCAN+rVV10 left them after a search in PBEsol, and corrected for its size", "program": "VASP 6.6.1, with our DFT code for the band gap and the permittivities, and pydefect 0.10.1 for the correction", "known_error": "Only two deep acceptors' levels were checked, which were 0.06 and 0.13 eV deeper than measured; it binds localised holes less deeply than our study in r²SCAN, by up to 2 eV in the widest gaps."}, "notes": ["Only the nearest neighbours are listed, so longer bonds may be left out.", "The remaining notes are on the crystal's structure and ground state.", "The gap in r²SCAN+rVV10 is typically 20 to 30% too narrow, by our tests."], "caution": "Some of these results are doubtful; see the notes after them.", "structure": {"cell": {"a": 11.293, "b": 5.759, "c": 5.856, "beta": 121.02}, "sites": [["Si", "4b", 0, 0.2467, 0], ["Se", "2a", 0.1249, 0, 0.3472], ["Se", "2a", 0.3727, 0, 0.0863], ["Se", "2a", 0.6225, 0, 0.9012], ["S", "2a", 0.8865, 0, 0.6876]], "relaxed_in": "r²SCAN+rVV10", "starting_structure": "a calculated one from the Open Quantum Materials Database"}, "values": {"host_band_gap_eV": 2.89, "stable_charges": [0, -1], "further_charges_may_be_stable": true, "transition_levels": [{"charges": "0/-1", "above_valence_band_eV": 0.89, "below_conduction_band_eV": 2.0}]}, "ground_state": {"method": "r²SCAN+rVV10", "program": "our DFT code", "energy_above_hull_meV_per_atom": 17, "magnetic_order": "none"}, "notes_on_the_results": {"notes": ["Charges from +1 to −1 were calculated, in a supercell of 48 atoms whose images lie 11.5 Å apart. There, at one mean-value k-point, away from Γ, VASP relaxed eleven defect structures with PBEsol, and then, with r²SCAN+rVV10, the best at each charge that the defect held. A relaxation stops, often at its first step in the second functional, once it is predicted to gain under 4 meV more in the first or 8 meV in the second, and that gain is counted. One that runs out of steps may have up to 50 meV left. The size correction (after Kumagai and Oba) uses a static permittivity of 4.0 to 8.8 by axis. Of three sites it is on the one that is lowest at a charge of −1, by 0.04 and 0.08 eV in PBEsol. Its other charges were started only there, and on another site its levels may differ.", "VASP then ran HSE06 on three of the defect's structures and on the perfect cell, with the atoms held. Those are the states that were stable in r²SCAN or might become so, and the hybrid hasn't tested any other charge. The valence-band top is the perfect cell's highest level, moved by r²SCAN's step from its k-point to the true top, and the gap of 2.9 eV is HSE06's by our DFT code.", "As the Fermi level rises through the gap, the defect's charge goes from 0 to −1. (0/−1) lies 0.89 eV above the valence-band top and 2.00 eV below the conduction-band bottom. No positive state was found to be stable in the gap (but no starting structure put a second hole into the first one's distortion).", "Counting from the valence-band top, the study from r²SCAN+rVV10's energies, in the same gap, has (0/−1) at 1.29 eV. That study's energy at a charge of 0 isn't plain r²SCAN's, whose self-interaction tends to spread a carrier. The trapped hole's energy is taken from its orbital, as calculated in the same structure without that carrier.", "At a charge of −1, it has 2 Si at 1.68 Å, where Se had 2 Si at 2.28 Å, and lies 0.7 Å off the site. At a charge of 0, with one unpaired electron and 92% of the atoms' spin on one N and one Se, it has 2 Si at 1.70 Å, where Se had 2 Si at 2.28 Å, and lies 0.9 Å off the site.", "With self-interaction taken out, the study in r²SCAN traps a hole 1.29 eV from the valence-band top, at a charge of 0. Methods can differ by half an eV or more on such a carrier, even on one structure.", "At a charge of +1 at least one starting structure didn't settle, or rearranged the whole cell, and is left out.", "HSE06 often makes so wide a gap too narrow, by a few tenths of an eV or, in the widest, by over 2 eV, so levels may lie further from one edge or both than is given, and one just inside the true gap may be missed."]}, "run_times": {"this_property": ["Our DFT code, r²SCAN single point, 2 runs (6 atoms): 9 s (60 k-points) and 13 s (245 k-points) on 4 vCPUs (AMD EPYC).", "Our DFT code, r²SCAN single point with band energies, 3 runs (6 atoms): from 8 s (60 k-points, bands at 15 k-points) to 16 s (60 k-points, bands at 118 k-points) on 4 vCPUs (AMD EPYC), summing to 36 s.", "Our DFT code, HSE06 single point with band energies (6 atoms, 60 k-points, bands at 3 k-points): 42 s on 16 vCPUs (AMD EPYC).", "Our DFT code, r²SCAN DFPT Γ-point phonons, permittivity and Born charges with their ground state (6 atoms, 120 k-points, further k-points of its own for the field's response): 22 s on 16 vCPUs (AMD EPYC).", "pydefect, finite-size charge corrections, 18 runs: 2 to 3 s each on 4 vCPUs, summing to 42 s.", "Its runs, timed or not, include those on the perfect crystal, and the semilocal search for the defect's structures."]}}